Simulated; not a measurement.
{"formula": "HfAl4C4", "space_group": "P-3m1", "property": "shifts of the vibrations at Γ with pressure", "method": {"name": "harmonic modes at Γ, from force constants by perturbation theory in r²SCAN, in cells with 2% less and more volume, with the shape and atoms relaxed", "program": "The DFT code, with our own scripts for the modes and their slopes", "known_error": "In our only test on a metal, Sb, the slope was nearly twice the measured one, while in 14 insulators without moments, half of 62 measured slopes, all under 10 cm⁻¹ per GPa, were met within 0.4."}, "notes": ["A Grüneisen parameter is −d ln ν/d ln V, and a slope is that times the frequency over the bulk modulus, both at zero pressure and 0 K.", "In our tests, two codes' Grüneisen parameters differed by up to 0.15 for lines above 170 cm⁻¹, and mostly by up to 0.4 for those from 90 to 150, and none under 90 was compared. For a line near 90 cm⁻¹ that pressure softens fast, they were −5.9 and −4.4.", "The k-points can move a metal's low modes far: in our tests a denser mesh raised one by half in one metal, and made a large imaginary one real in another.", "The values leave out spin–orbit coupling."], "caution": "Some of these results are doubtful; see the notes after them.", "structure": {"cell": {"a": 3.326, "c": 21.924}, "sites": [["Hf", "2d", "1/3", "2/3", 0.0608], ["Al", "2c", 0, 0, 0.165], ["Al", "2c", 0, 0, 0.3514], ["Al", "2d", "1/3", "2/3", 0.5454], ["Al", "2d", "1/3", "2/3", 0.7322], ["C", "1a", 0, 0, 0], ["C", "1b", 0, 0, 0.5], ["C", "2c", 0, 0, 0.2531], ["C", "2d", "1/3", "2/3", 0.6328], ["C", "2d", "1/3", "2/3", 0.8768]], "relaxed_in": "r²SCAN", "starting_structure": "a calculated one from the Materials Cloud three-dimensional crystals database, as copied in the data set Massive Atomic Diversity"}, "values": {"highest_mode_slope_cm-1_per_GPa": 5.8, "highest_mode_gruneisen_parameter": 1.24, "least_gruneisen_parameter_of_modes_from_50_cm-1": 0.4, "modes": [{"frequency_cm-1": 68, "symmetry": "Eu", "allowed_in": "infrared", "gruneisen_parameter": 0.7, "slope_cm-1_per_GPa": 0.3, "kinetic_energy_and_motion": "Al 49%, Hf 34%, C 17%"}, {"frequency_cm-1": 85, "symmetry": "Eg", "allowed_in": "Raman", "gruneisen_parameter": 1.5, "slope_cm-1_per_GPa": 0.7, "kinetic_energy_and_motion": "Hf 59%, Al 30%"}, {"frequency_cm-1": 111, "symmetry": "Eg", "allowed_in": "Raman", "gruneisen_parameter": 1.2, "slope_cm-1_per_GPa": 0.7, "kinetic_energy_and_motion": "Al 45%, Hf 37%, C 18%"}, {"frequency_cm-1": 124, "symmetry": "A2u", "allowed_in": "infrared", "gruneisen_parameter": 1.5, "slope_cm-1_per_GPa": 1.0, "kinetic_energy_and_motion": "Al 50%, Hf 34%, C 16%"}, {"frequency_cm-1": 148, "symmetry": "A1g", "allowed_in": "Raman", "gruneisen_parameter": 1.0, "slope_cm-1_per_GPa": 0.8, "kinetic_energy_and_motion": "Al 46%, Hf 43%"}, {"frequency_cm-1": 154, "symmetry": "Eu", "allowed_in": "infrared", "gruneisen_parameter": 0.4, "slope_cm-1_per_GPa": 0.3, "kinetic_energy_and_motion": "Al 76%, C 20%"}, {"frequency_cm-1": 208, "symmetry": "Eu", "allowed_in": "infrared", "gruneisen_parameter": 1.2, "slope_cm-1_per_GPa": 1.3, "kinetic_energy_and_motion": "Al 75%, C 18%"}, {"frequency_cm-1": 213, "symmetry": "Eg", "allowed_in": "Raman", "gruneisen_parameter": 1.12, "slope_cm-1_per_GPa": 1.3, "kinetic_energy_and_motion": "Al 81%, C 15%"}, {"frequency_cm-1": 222, "symmetry": "A1g", "allowed_in": "Raman", "gruneisen_parameter": 1.03, "slope_cm-1_per_GPa": 1.2, "kinetic_energy_and_motion": "Hf 49%, Al 43%"}, {"frequency_cm-1": 268, "symmetry": "Eg", "allowed_in": "Raman", "gruneisen_parameter": 1.23, "slope_cm-1_per_GPa": 1.8, "kinetic_energy_and_motion": "Al 85%"}, {"frequency_cm-1": 276, "symmetry": "A2u", "allowed_in": "infrared", "gruneisen_parameter": 1.51, "slope_cm-1_per_GPa": 2.2, "kinetic_energy_and_motion": "Al 77%, C 19%"}, {"frequency_cm-1": 280, "symmetry": "Eu", "allowed_in": "infrared", "gruneisen_parameter": 0.75, "slope_cm-1_per_GPa": 1.1, "kinetic_energy_and_motion": "Al 72%, C 28%"}, {"frequency_cm-1": 290, "symmetry": "Eg", "allowed_in": "Raman", "gruneisen_parameter": 1.04, "slope_cm-1_per_GPa": 1.6, "kinetic_energy_and_motion": "Al 86%"}, {"frequency_cm-1": 343, "symmetry": "A1g", "allowed_in": "Raman", "gruneisen_parameter": 1.88, "slope_cm-1_per_GPa": 3.4, "kinetic_energy_and_motion": "Al 89%"}, {"frequency_cm-1": 361, "symmetry": "A2u", "allowed_in": "infrared", "gruneisen_parameter": 1.37, "slope_cm-1_per_GPa": 2.6, "kinetic_energy_and_motion": "Al 65%, C 30%"}, {"frequency_cm-1": 396, "symmetry": "A2u", "allowed_in": "infrared", "gruneisen_parameter": 1.0, "slope_cm-1_per_GPa": 2.1, "kinetic_energy_and_motion": "Al 80%, C 17%"}, {"frequency_cm-1": 413, "symmetry": "A1g", "allowed_in": "Raman", "gruneisen_parameter": 0.78, "slope_cm-1_per_GPa": 1.7, "kinetic_energy_and_motion": "Al 70%, C 25%"}, {"frequency_cm-1": 422, "symmetry": "Eu", "allowed_in": "infrared", "gruneisen_parameter": 2.22, "slope_cm-1_per_GPa": 5.0, "kinetic_energy_and_motion": "C 86%"}, {"frequency_cm-1": 436, "symmetry": "Eu", "allowed_in": "infrared", "gruneisen_parameter": 2.72, "slope_cm-1_per_GPa": 6.3, "kinetic_energy_and_motion": "C 83%, Al 17%; stretches Al–C"}, {"frequency_cm-1": 496, "symmetry": "A1g", "allowed_in": "Raman", "gruneisen_parameter": 0.79, "slope_cm-1_per_GPa": 2.1, "kinetic_energy_and_motion": "Al 78%, C 22%"}, {"frequency_cm-1": 505, "symmetry": "Eg", "allowed_in": "Raman", "gruneisen_parameter": 1.83, "slope_cm-1_per_GPa": 4.9, "kinetic_energy_and_motion": "C 85%; stretches Al–C"}, {"frequency_cm-1": 532, "symmetry": "A2u", "allowed_in": "infrared", "gruneisen_parameter": 1.21, "slope_cm-1_per_GPa": 3.4, "kinetic_energy_and_motion": "C 68%, Al 31%"}, {"frequency_cm-1": 538, "symmetry": "Eu", "allowed_in": "infrared", "gruneisen_parameter": 1.67, "slope_cm-1_per_GPa": 4.8, "kinetic_energy_and_motion": "C 92%; stretches Al–C"}, {"frequency_cm-1": 565, "symmetry": "A2u", "allowed_in": "infrared", "gruneisen_parameter": 1.27, "slope_cm-1_per_GPa": 3.8, "kinetic_energy_and_motion": "C 66%, Al 34%; stretches Al–C"}, {"frequency_cm-1": 585, "symmetry": "A1g", "allowed_in": "Raman", "gruneisen_parameter": 0.87, "slope_cm-1_per_GPa": 2.7, "kinetic_energy_and_motion": "C 67%, Al 33%"}, {"frequency_cm-1": 662, "symmetry": "A2u", "allowed_in": "infrared", "gruneisen_parameter": 0.95, "slope_cm-1_per_GPa": 3.4, "kinetic_energy_and_motion": "C 95%"}, {"frequency_cm-1": 731, "symmetry": "Eu", "allowed_in": "infrared", "gruneisen_parameter": 1.39, "slope_cm-1_per_GPa": 5.4, "kinetic_energy_and_motion": "C 72%, Al 28%; stretches Al–C"}, {"frequency_cm-1": 732, "symmetry": "Eg", "allowed_in": "Raman", "gruneisen_parameter": 1.39, "slope_cm-1_per_GPa": 5.4, "kinetic_energy_and_motion": "C 72%, Al 28%; stretches Al–C"}, {"frequency_cm-1": 733, "symmetry": "A2u", "allowed_in": "infrared", "gruneisen_parameter": 1.35, "slope_cm-1_per_GPa": 5.3, "kinetic_energy_and_motion": "C 87%; stretches Al–C"}, {"frequency_cm-1": 748, "symmetry": "Eu", "allowed_in": "infrared", "gruneisen_parameter": 1.33, "slope_cm-1_per_GPa": 5.3, "kinetic_energy_and_motion": "C 71%, Al 29%; stretches Al–C"}, {"frequency_cm-1": 748, "symmetry": "Eg", "allowed_in": "Raman", "gruneisen_parameter": 1.33, "slope_cm-1_per_GPa": 5.3, "kinetic_energy_and_motion": "C 71%, Al 29%; stretches Al–C"}, {"frequency_cm-1": 787, "symmetry": "A1g", "allowed_in": "Raman", "gruneisen_parameter": 1.23, "slope_cm-1_per_GPa": 5.1, "kinetic_energy_and_motion": "C 84%, Al 16%; stretches Al–C"}, {"frequency_cm-1": 827, "symmetry": "A2u", "allowed_in": "infrared", "gruneisen_parameter": 1.23, "slope_cm-1_per_GPa": 5.4, "kinetic_energy_and_motion": "C 87%; stretches Al–C"}, {"frequency_cm-1": 871, "symmetry": "A1g", "allowed_in": "Raman", "gruneisen_parameter": 1.24, "slope_cm-1_per_GPa": 5.8, "kinetic_energy_and_motion": "C 76%, Al 24%; stretches Al–C"}], "bulk_modulus_GPa": 188, "percent_change_of_axes_for_1_percent_of_volume": {"a": 0.32, "c": 0.36}}, "ground_state": {"method": "r²SCAN", "program": "dft", "energy_above_hull_meV_per_atom": 12, "magnetic_order": "none"}, "notes_on_the_results": {"notes": ["If it's really a metal, free electrons largely hide the infrared lines.", "A separate calculation of its harmonic spectrum, by frozen waves, found no imaginary mode at its own wavevectors."]}, "run_times": {"this_property": ["r²SCAN relaxation in a fixed cell, 5 runs (18 atoms, 450 k-points): from 9 s (3 steps) to 17 s (5 steps) on 16 vCPUs (AMD EPYC), summing to 67 s.", "r²SCAN DFPT Γ-point phonons with their ground state, 3 runs (18 atoms, 450 k-points): 17 to 19 min each on 16 vCPUs (AMD EPYC), summing to 55 min.", "Together these used 15 vCPU-hours."]}}